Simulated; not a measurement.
{"formula": "BiHfSbO6", "space_group": "P-31c", "property": "orbital make-up of the electronic states", "method": {"name": "r²SCAN, with Löwdin's projections of the states", "program": "our DFT code", "known_error": "In our tests on 61 crystals, our DFT code and VASP agreed within 0.05 eV on a centre and 1 point on a share nine times in ten, but another choice of orbitals often changes a share by 10 to 60% of itself, and typically moves a centre by 0.1 eV, or by 0.3 for an early metal's d and 0.7 for a metal's p."}, "notes": ["Our DFT code projects the states on free atoms' orbitals, made orthogonal by Löwdin's method, and our own script averages over energy, so counts and shares are approximate.", "A shell's centre is the mean energy of the middle 80% of its filled states, over all its element's atoms, and its marks are the means around their 10% and 90% points. Its count includes its share of the bonds, so a formally empty shell has one too.", "What a shell has below the lowest energy that is counted, as in the 2s bands of N, O and F, is left out, so its count can be short.", "Energies are from the valence-band top, and states are counted down to −12 eV, or −17 for Bi 6s and Sb 5s. A shell may have gaps between its marks, so its centre is a mean and needn't be a level. Weight in a distant band can pull a mark far out, and the centre too.", "The shares of the highest filled and the lowest empty state are means over any states that are degenerate with them. Those within 0.3 eV can differ, since a flatter band nearby can outweigh that state.", "The rest of the states lies in shells that aren't named, such as most elements' outer s, or in no orbital, as between the atoms. Most metals' empty p shells aren't projected on, so their neighbours' counts and shares take in part of that weight.", "These states are calculated without spin–orbit coupling, which would split Bi 6p, Hf 5d and Sb 5p.", "The remaining notes are on the crystal's structure and ground state.", "With spin–orbit coupling a gap in r²SCAN is usually too narrow, so it needn't be nearer the real one than the gap without."], "structure": {"cell": {"a": 5.406, "c": 9.839}, "sites": [["Bi", "2b", 0, 0, 0], ["Hf", "2c", "1/3", "2/3", 0.25], ["Sb", "2d", "2/3", "1/3", 0.25], ["O", "12i", 0.0133, 0.3714, 0.6392]], "relaxed_in": "r²SCAN", "starting_structure": "a calculated one from the Alexandria database"}, "values": {"filled_shells": {"Bi 6s": {"electrons_per_atom": 1.9, "centre_eV": -8.45, "lower_mark_eV": -10.2, "upper_mark_eV": -0.9}, "Bi 6p": {"electrons_per_atom": 1.2, "centre_eV": -4.25, "lower_mark_eV": -6.1, "upper_mark_eV": -2.5}, "Hf 5d": {"electrons_per_atom": 1.7, "centre_eV": -3.81, "lower_mark_eV": -6.1, "upper_mark_eV": -2.0}, "Sb 5s": {"electrons_per_atom": 0.7, "centre_eV": -8.26, "lower_mark_eV": -9.6, "upper_mark_eV": -6.6}, "Sb 5p": {"electrons_per_atom": 1.0, "centre_eV": -5.16, "lower_mark_eV": -5.8, "upper_mark_eV": -3.5}, "O 2p": {"electrons_per_atom": 5.0, "centre_eV": -2.98, "lower_mark_eV": -5.9, "upper_mark_eV": -1.3}}, "shares_within_0.3_eV_of_the_valence_band_top_percent": {"O 2p": 79, "Bi 6s": 16, "Sb 5p": 1, "Bi 6p": 1, "the rest": 3}, "shares_within_0.3_eV_of_the_conduction_band_bottom_percent": {"Bi 6p": 27, "Sb 5s": 22, "Hf 5d": 18, "O 2p": 14, "the rest": 19}, "shares_of_the_highest_filled_state_percent": {"O 2p": 80, "Bi 6s": 16, "Sb 5p": 1, "the rest": 3}, "shares_of_the_lowest_empty_state_percent": {"Bi 6p": 29, "Sb 5s": 22, "Hf 5d": 18, "O 2p": 11, "the rest": 20}}, "ground_state": {"method": "r²SCAN", "program": "our DFT code", "energy_above_hull_meV_per_atom": 78, "magnetic_order": "none"}, "notes_on_the_results": {"notes": ["The remaining notes are on the crystal's structure and ground state.", "Without spin–orbit coupling, a wide gap in r²SCAN of an oxide of Bi is typically within about 10% of the measured edge of absorption."]}, "run_times": {"this_property": ["Our DFT code, r²SCAN single point with density of states (18 atoms, 108 k-points, 864-point k-mesh for the density of states): 20 s on 16 vCPUs (AMD EPYC)."]}}